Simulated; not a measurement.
{"formula": "Sr2FeO3Br", "space_group": "P4/nmm", "property": "core-level binding energy in X-ray photoemission", "of": {"line": "Sr 3d5/2"}, "method": {"name": "HSE06 without the valence electrons' spin–orbit coupling, with a core electron taken out of one atom in a supercell of 112 atoms, and the valence electrons relaxed (ΔSCF)", "program": "dft", "known_error": "In our tests without moments, this calculation in HSE06 put 15 measured lines of elements past Ti too low by 0.4 to 2.8 eV, so only differences between one element's crystals should be set against measurements."}, "notes": ["The spins were started in the crystal's antiferromagnetic order, but without its U.", "Counted from the valence band's top, an energy tells as much of that top as of the atom's charge, and a spectrum that is counted from the Fermi level would lie higher.", "The sites of Sr are numbered as the structure lists them, and a value without a site is the mean over its atoms.", "The energies are the calculation's own, with no measured line to set their scale. In the supercell, the DFT code's search for a lower state of the electrons was off. Satellites, vibrations and surfaces are left out.", "The remaining notes are on the crystal's structure and ground state.", "In our tests on oxides, the gap in r²SCAN with a U missed measured ones by 0.5 eV on average, and was about as often too wide as too narrow.", "r²SCAN+U+rVV10 can choose the wrong magnetic order, or give one to a crystal that really has none."], "structure": {"origin_choice": 2, "cell": {"a": 3.929, "c": 15.15}, "sites": [["Sr", "2c", 0.25, 0.25, 0.0905], ["Sr", "2c", 0.25, 0.25, 0.3234], ["Fe", "2c", 0.25, 0.25, 0.8048], ["O", "2c", 0.25, 0.25, 0.9299], ["O", "4f", 0.75, 0.25, 0.2168], ["Br", "2c", 0.25, 0.25, 0.5848]], "relaxed_in": "r²SCAN+U+rVV10 (U = 2.5 eV on Fe)", "starting_structure": "a measured one from the Crystallography Open Database"}, "values": {"binding_energy_from_the_valence_band_top_eV": 130.11, "binding_energy_from_the_valence_band_top_by_site_eV": {"Sr1": 130.17, "Sr2": 130.05}, "counted_from": "the valence band's top"}, "ground_state": {"method": "r²SCAN+U+rVV10", "program": "dft", "energy_above_hull_meV_per_atom": 0, "magnetic_order": "antiferromagnetic"}, "notes_on_the_results": {"notes": ["The same calculation in plain r²SCAN gives a mean of 132.50 eV. Part of that difference is the core's own, and alike in all of the element's crystals.", "The hole leaves the supercell charged. The DFT code adds 0.33 eV for its periodic images, with the electrons' permittivity of 4.3 to 5.0 that it gives in PBEsol+U."]}, "run_times": {"this_property": ["HSE06 single point (28 atoms, 16 k-points, spin-polarised): 49 s on 16 vCPUs (AMD EPYC).", "PBEsol+U DFPT permittivity and Born charges with their ground state (28 atoms, 36 k-points, further k-points of its own for the field's response, spin-polarised): 82 s on 16 vCPUs (AMD EPYC).", "pydefect, image-charge correction: 2 s on 4 vCPUs (Intel Xeon).", "HSE06 ΔSCF core-level binding energy from a ground state and a core-hole run, 2 runs (112 atoms, 4 k-points, spin-polarised): 72 to 74 min each on 32 vCPUs (AMD EPYC).", "r²SCAN+U+rVV10 single point (28 atoms, 16 k-points, spin-polarised): 24 s on 4 vCPUs (AMD EPYC).", "r²SCAN single point (28 atoms, 16 k-points, spin-polarised): 20 s on 4 vCPUs (AMD EPYC).", "r²SCAN ΔSCF core-level binding energy from a ground state and a core-hole run, 2 runs (112 atoms, 4 k-points, spin-polarised): 5.1 to 5.9 min each on 16 vCPUs (AMD EPYC).", "Together these used 81 vCPU-hours."]}}